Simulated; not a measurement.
{"property": "adsorption energy", "adsorbate": "SiH2Cl2", "adsorbate_name": "dichlorosilane", "adsorbate_formula": "H2Cl2Si", "surface": "bare β-Ga₂O₃(010)", "series": ["Adsorption of the chlorosilanes on bare β-Ga₂O₃(010), changing the number of Cl", "Adsorption of the disubstituted silanes, SiH2X2, on bare β-Ga₂O₃(010), changing the group X", "Adsorption of SiH2Cl2 on bare oxides, changing the oxide", "Adsorption of SiH2Cl2 on β-Ga₂O₃(010), changing how the surface is ended"], "definition": "The energy of the slab with one adsorbate, less those of the relaxed clean slab and the free adsorbate, so that a negative one means binding. It has no zero-point, thermal or spin–orbit term.", "method": "Plane-wave PAW DFT, with a dipole correction and Gaussian smearing of 0.01 eV, extrapolated to none. r²SCAN+rVV10 relaxed the slabs at a cutoff of 570 eV with the Γ point. rev-vdW-DF2, RPBE-D3, HSE06-D3 and ωB97M-V are self-consistent single points on those structures, at 510 eV (570 for ωB97M-V). D3 is the dftd3 library's, with zero damping for RPBE and Becke–Johnson damping for HSE06. The free adsorbate is in a box, at Γ. The DFT code's cutoffs are the middle of a smooth edge, and its single points have its search for lower electronic states. The slab's runs have no spin, and that with the adsorbate was tested for a magnetic state.", "slab": "The slab was cut from the bulk crystal, with 6 planes, of which the lowest 2 are held. Its back is bare and relaxed. Its cell has 48 Ga and 72 O, and one adsorbate on one side, which is 0.73 per nm².", "search": "The learned potential PET-MAD with D3 proposed poses from 80 starts and 48 further moves, and a second search proposed other sites for a product. DFT took a few steps in 12 trials, and went on to relax 5. The search was for the whole molecule, and didn't look for its reactions, whose products may lie much lower. Starts were put in contact, so a barrier may lie between the gas and a structure here.", "known_errors": "Against 25 measured energies of small molecules on bare MgO, TiO₂ and ZnO, r²SCAN+rVV10 passed our check. It missed them by 0.12 eV on average (20% of their mean), always binding too strongly, and changes between like cases by 0.08 eV (23%). The other methods' errors in the energies were 9% in rev-vdW-DF2, 17% in RPBE-D3, 24% in HSE06-D3 and 19% in ωB97M-V. None of those adsorbates had Cl or Si, so this case counts as unchecked. In 76 adsorptions of molecules on silicon and, less often, its oxide and nitride, mostly weak ones, the mean differences from our values corrected to CCSD(T) were 8% (0.05 eV) for r²SCAN+rVV10, 10% for rev-vdW-DF2, 12% for ωB97M-V, 15% for RPBE-D3 and 17% for HSE06-D3. In 70 random cases, two searches that were at least as thorough as this one differed by over 0.05 eV in five (by up to 1.2 eV, or about 50%), and in a sixth only one of them found a minimum with the molecule whole. So a lower structure is missed in a few per cent or more. In 25 cases, 1.3 to 2 times the area moved the energy by 0.02 eV on average (1%), and 0.19 at most. In 27 cases on nine crystalline faces, a slab half as thick again moved it by 0.01 eV on average (1%) and 0.08 at most, but on rutile TiO₂(110) the thickness moved it by up to 0.3 eV (12%).", "notes": ["The energies here count from a higher, metastable form."], "adsorption_energy_eV": {"r²SCAN+rVV10": -2.14, "rev-vdW-DF2": -1.8, "RPBE-D3": -1.48, "HSE06-D3": -2.17, "ωB97M-V": -2.17}, "agreement": "The 5 functionals agree on the sign. They span 0.69 eV, or 32% of r²SCAN+rVV10's value.", "lower_product_from_another_start": {"about": "So in r²SCAN+rVV10 the whole adsorbate is at best metastable. The barrier to this wasn't calculated and may be high, and other products may lie lower.", "binding": "It is split into SiH2 (bonded to the surface's O) and 2 × Cl (bonded to the surface's Ga). Within the adsorbate 2 Si–Cl bonds opened. Within the slab 1 Ga–O bond opened.", "energy_from_the_same_zero_eV": {"r²SCAN+rVV10": -4.04, "rev-vdW-DF2": -3.6, "RPBE-D3": -3.38, "HSE06-D3": -4.16, "ωB97M-V": -4.17}}, "log10_of_the_desorption_rate_per_s": {"about": "Only an estimate, which takes the binding energy for the barrier. Its prefactor of 1e16 per second is assumed, and could be off by two or three powers of ten. Each 0.1 eV of error in the energy is about another, and r²SCAN+rVV10 mostly binds too strongly, so the true rate is probably higher, and may lie outside the range. A reaction may come first.", "150 °C": {"r²SCAN+rVV10": -9, "range_over_the_functionals": [-10, -2]}, "300 °C": {"r²SCAN+rVV10": -3, "range_over_the_functionals": [-3, 3]}}, "in_r²SCAN+rVV10": {"geometry": {"about": "A bond here is a distance within 0.4 Å of the sum of two covalent radii, or 0.3 Å with H.", "binding": "Its Si is bonded to 1 O of the surface; 2 of its Cl are each bonded to 1 Ga of the surface. Within the slab 1 Ga–O bond formed.", "bonds_to_the_surface": {"adsorbate Si (which had bonds to 2 Cl and 2 H) to surface O (which had bonds to 2 Ga)": {"ang": [1.66], "bond_index_ICOBI": [0.74]}, "adsorbate Cl (which had bonds to 1 Si) to surface Ga (which had bonds to 4 O)": {"ang": [2.25, 2.52], "bond_index_ICOBI": [0.66, 0.37]}}, "height_of_its_lowest_Cl_over_the_outermost_O_ang": 1.47, "its_most_changed_bonds_free_and_adsorbed_ang": {"Si–Cl": [[2.04, 2.395], [2.04, 2.269]], "Si–H": [[1.473, 1.461], [1.473, 1.468]]}, "largest_move_in_the_slab_but_for_H_ang": {"O": 0.86}, "shortest_distance_to_its_periodic_images_ang": 8.57}, "parts_of_the_energy_eV": {"straining_the_slab": 1.71, "straining_the_adsorbate": 2.98, "joining_the_two_in_those_shapes": -6.83}, "rVV10's_term_within_the_whole_eV": -0.41, "bader_charges_e": {"net_on_the_adsorbate's_atoms": 0.24, "at_its_closest_bonds_before_and_after": {"adsorbate Si (which had bonds to 2 Cl and 2 H)": [2.91, 2.95], "surface O (which had bonds to 2 Ga)": [-1.23, -1.51], "adsorbate Cl (which had bonds to 1 Si)": [-0.78, -0.63], "surface Ga (which had bonds to 4 O)": [1.92, 1.93]}}, "dipole_of_the_free_adsorbate_debye": 1.12, "shift_of_the_vacuum_level_on_adsorption_eV": -0.12, "vibrations": {"about": "Harmonic and unscaled. The slab is fixed but for atoms bonded to the adsorbate (unless 6.5 or more times as heavy as their partner), so some modes are partly the slab's. The zero-point change is with all of it fixed. The adsorbed list has only modes with over 12% of their kinetic energy on the adsorbate, so it may lack the Si–O stretching against the surface, in which mostly the slab's lighter atom moves. Modes against the surface are rough, and those under 100 cm⁻¹ aren't listed.", "free_per_cm": [2277, 2264, 956, 874, 713, 596, 584, 522, 186], "adsorbed_per_cm": [2326, 2279, 950, 893, 870, 870, 625, 505, 376, 306, 296, 290, 258, 251, 239, 195, 195, 181, 157, 127], "change_of_zero_point_energy_on_adsorption_eV": 0.06}, "other_relaxed_structures": [{"binding": "Its Si is bonded to 2 O of the surface; 1 of its Cl is bonded to 1 Ga of the surface; 1 of its H is bonded to 1 Ga of the surface.", "closest_bonds": ["adsorbate Si (which had bonds to 2 Cl and 2 H) to surface O (which had bonds to 2 Ga), 1.75 Å", "adsorbate Cl (which had bonds to 1 Si) to surface Ga (which had bonds to 4 O), 2.25 Å"], "energy_from_the_same_zero_eV": -2.09}, {"binding": "Its Si is bonded to 2 O of the surface; 2 of its Cl are each bonded to 1 Ga of the surface. Within the slab 2 Ga–O bonds formed.", "closest_bonds": ["adsorbate Si (which had bonds to 2 Cl and 2 H) to surface O (which had bonds to 2 Ga), 1.85 Å", "adsorbate Si (which had bonds to 2 Cl and 2 H) to surface O (which had bonds to 2 Ga), 1.86 Å"], "energy_from_the_same_zero_eV": -2.05}], "structure": {"about": "In Å, from the slab's nearest atom, with z along the outward normal.", "cell_ang": [[11.595, 0.0, 0.0], [-2.913, 11.854, 0.0], [0.0, 0.0, 29.0]], "adsorbate": ["Si -0.12 -0.31 1.62", "H 1.10 -0.74 2.32", "H -1.33 0.03 2.36", "Cl -0.86 -2.45 1.42", "Cl 0.49 1.99 1.92"], "nearest_atoms_of_the_slab": ["O 0.00 0.00 0.00", "Ga -0.03 2.07 -0.28", "Ga -2.65 -2.06 -0.32", "O -2.82 -0.29 -0.01", "O -2.74 -3.98 -0.19", "O 2.84 -0.18 -0.01", "O -0.01 3.97 -0.29", "Ga -1.22 -4.91 -0.30", "O 0.54 -4.94 0.04", "O -1.41 -2.14 -1.74", "Ga 0.07 -1.10 -1.51", "O 2.73 3.90 -0.02", "Ga 3.04 -1.90 -0.40", "O 1.38 1.99 -1.57", "O 1.53 -2.24 -1.53"]}}, "orbital_levels_from_the_vacuum_eV": {"about": "A thin slab's edges differ from a thick crystal's, and may be those of either face. An empty level within 1.2 eV of the vacuum is left out.", "r²SCAN+rVV10": {"clean_slab_over_the_whole_zone": {"highest_filled": -6.41, "lowest_empty": -4.49}, "free_adsorbate": {"highest_filled": -8.08}, "with_the_adsorbate_on_the_mesh": {"highest_filled": -6.29, "lowest_empty": -4.35, "shares_of_those_on_the_adsorbate": [0.0, 0.02]}}, "HSE06": {"clean_slab_over_the_whole_zone": {"highest_filled": -7.19, "lowest_empty": -4.08}, "free_adsorbate": {"highest_filled": -8.72}, "with_the_adsorbate_on_the_mesh": {"highest_filled": -7.07, "lowest_empty": -3.95, "shares_of_those_on_the_adsorbate": [0.0, 0.02]}}}, "runs_below": "They are those on the slab with its adsorbate, and any that ran out of memory. The references' had like inputs, and are left out with their warnings. The first steps were stopped after six on purpose, which the DFT code can call a failure.", "run_times": ["search for poses with the learned potential PET-MAD-S 1.6.0 and D3 (125 atoms): 1,233 s on 16 vCPUs (AMD EPYC).", "r²SCAN+rVV10 first steps from several poses in the DFT code, 4 runs (125 atoms): 178 to 432 s each on 8 vCPUs (AMD EPYC).", "r²SCAN+rVV10 relaxation, 3 runs (125 atoms): 43 to 133 s each on 8 vCPUs (AMD EPYC).", "relaxations with a learned potential, and not DFT (125 atoms): 27 s on one shared H100.", "r²SCAN+rVV10 forces at displaced structures, for vibrations, in the DFT code (125 atoms): 2,356 s on 8 vCPUs (AMD EPYC).", "r²SCAN+rVV10 single point, 4 runs (125 atoms): 184 to 342 s each on 8 vCPUs (AMD EPYC).", "rev-vdW-DF2 and RPBE single points, 2 runs (125 atoms): 81 to 172 s each on 8 vCPUs (AMD EPYC, Intel Xeon).", "HSE06 single point, 2 runs (125 atoms): 23 to 24 s each on one H200.", "ωB97M-V single point, 2 runs (125 atoms): 21 to 26 s each on one H200."]}